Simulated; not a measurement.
{"formula": "Y4MgFe", "space_group": "C2/m", "property": "magnetic ground state among collinear orders", "method": {"name": "r²SCAN", "program": "dft", "known_error": "On metals of V to Ni other than oxides and halides in our tests, it told rightly whether a magnet has a net moment or is an antiferromagnet in 82 of 96, made strong magnets' net moments 14% too large on average, and gave moments to 13 of 22 that have no magnetic order. Its competing phases and elements may have used any of our builds. Put on one zero, their energies agreed within 0.13 meV per atom in nine of ten, but about one magnetic run in fifty ended in another state."}, "notes": ["The moments are spins alone, and a site's is that within a sphere whose radius is about 0.4 of its atom's shortest bond.", "A label such as Y2 counts that element's sites, in the structure's order.", "The crystal's structure is within 0.1 Å of space group Immm.", "r²SCAN puts the magnetic metals Cr, Fe and Co too low in energy beside many of their compounds, so one that has been made can seem unstable, most of all where that element is among its competing phases.", "Plain r²SCAN's moments in the antiferromagnetic metals that we tested were about right where the measured ones are large, but 1 to 2 μB too high where those are about 2 μB or less. Plain r²SCAN also gives moments, small or large, to many metals that have no magnetic order."], "caution": "Some of these results are doubtful; see the notes after them.", "values": {"magnetic_order": "antiferromagnetic", "kind_of_order_is_decided_in_this_method": true, "net_moment_μB_per_formula_unit": 0.0, "site_moments_μB": {"Y2": [0.06, -0.06], "Y3": [0.28, -0.28], "Mg": [0.06, -0.06], "Fe": [2.32, -2.32]}, "list_of_orders": [{"order": "the ground state's order (spins opposed in none of the Fe–Fe pairs at 2.34 Å, all at 3.55 Å, none at 7.44 Å and half at 8.60 Å)", "energy_meV_per_magnetic_atom": -6.2}, {"order": "parallel spins on Fe", "energy_meV_per_magnetic_atom": 0}, {"order": "spins opposed in none of the Fe–Fe pairs at 2.34 Å, none at 3.55 Å, none at 7.44 Å and all at 8.60 Å", "energy_meV_per_magnetic_atom": 4.9}, {"order": "spins opposed in none of the Fe–Fe pairs at 2.34 Å, none at 3.55 Å, none at 7.44 Å and half at 8.60 Å", "energy_meV_per_magnetic_atom": 6.1}, {"order": "spins opposed in all of the Fe–Fe pairs at 2.34 Å, none at 3.55 Å, all at 7.44 Å and half at 8.60 Å", "energy_meV_per_magnetic_atom": 111}]}, "structure": {"cell": {"a": 16.601, "b": 7.448, "c": 5.839, "beta": 111}, "sites": [["Y", "4g", 0, 0.2143, 0], ["Y", "4i", 0.3245, 0, 0.8177], ["Y", "8j", 0.1209, 0.2376, 0.6248], ["Mg", "4i", 0.1938, 0, 0.1926], ["Fe", "4i", 0.5008, 0, 0.6977]], "relaxed_in": "r²SCAN", "starting_structure": "a calculated one from the Alexandria database"}, "ground_state": {"method": "r²SCAN", "program": "dft", "energy_above_hull_meV_per_atom": 97}, "notes_on_the_results": {"notes": ["By their coarse meshes of k-points, the list's energies can be several meV off.", "Spins are parallel out to 2.30 Å, and opposed in all of the Fe–Fe pairs at 3.54 Å.", "This is the lowest state found from 18 collinear starts. The list's distances and energies, per Fe, are from rougher runs with fewer k-points, on the structure relaxed from parallel spins. With the two compared states relaxed and with the full k-points, this state lies 16.4 meV per Fe below the state whose large Fe spins are parallel. The list leaves out further states, from +7.2 up.", "This order ends lower than in the list, after a relaxation that shifts atoms by up to 0.04 Å."]}}